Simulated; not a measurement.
{"formula": "YPdSi3", "space_group": "I4mm", "property": "plasma frequency and Fermi velocity", "method": {"name": "r²SCAN", "program": "The DFT code and BoltzTraP2 26.3.1", "known_error": "In our tests on 28 metals, its plasma frequencies missed the measured ones by 13% in the median and were mostly too high, most of all in the magnets Fe and FeSn, at 1.7 and 2.6 times the measured."}, "notes": ["BoltzTraP2 interpolated the bands from 264 irreducible k-points. The sums over the Fermi surface are at 300 K, without spin–orbit coupling. The plasma frequency is Drude's, unscreened. All electrons are taken to have one mean free path λ, which isn't calculated. Correlations that make electrons heavier are left out."], "caution": "The crystal's structure or ground state is in some doubt; see the notes after the results.", "structure": {"cell": {"a": 4.244, "c": 9.566}, "sites": [["Y", "2a", 0, 0, 0], ["Pd", "2a", 0, 0, 0.3557], ["Si", "2a", 0, 0, 0.6018], ["Si", "4b", 0, 0.5, 0.2368]], "relaxed_in": "r²SCAN", "starting_structure": "a calculated one from the Alexandria database"}, "values": {"plasma_frequency_eV": 5.22, "rms_fermi_velocity_1e5_m_per_s": 7.75, "resistivity_times_mean_free_path_1e-16_ohm_m2": 15.4, "lowest_plasma_frequency_eV": 3.4, "highest_plasma_frequency_eV": 5.92, "resistivity_times_mean_free_path_along_best_axis_1e-16_ohm_m2": 12.5, "resistivity_times_mean_free_path_along_worst_axis_1e-16_ohm_m2": 28.1}, "ground_state": {"method": "r²SCAN", "program": "dft", "energy_above_hull_meV_per_atom": 106, "magnetic_order": "none"}, "notes_on_the_results": {"notes": ["The plasma frequency is 5.92 eV in the ab plane and 3.40 along c, with a root mean square of 5.22. On their own k-mesh, these sums have 0.30 states per eV and atom at the Fermi level.", "The resistivity times λ is 12.5 × 10⁻¹⁶ Ω m² in the ab plane and 28.1 along c, with a harmonic mean of 15.4.", "The remaining notes are on the crystal's structure and ground state.", "Another structure of this formula, one built by analogy in space group Cmmm, lies 50 meV per atom below the crystal."]}, "run_times": {"this_property": ["r²SCAN single point with band energies, 3 runs (5 atoms, 512 k-points): from 13 s (bands at 89 k-points) to 16 s (bands at 320 k-points) on 4 vCPUs (Intel Xeon), summing to 43 s.", "BoltzTraP2, band interpolation and Boltzmann transport, 2 runs (5 atoms, 3 bands): 7 s (89 irreducible k-points) and 8 s (264 irreducible k-points) on 4 vCPUs (AMD EPYC).", "Together these used 3.9 vCPU-minutes."]}}